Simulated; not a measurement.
{"formula": "Ga2SiSe", "space_group": "I-42d", "property": "second-order optical susceptibility", "method": {"name": "r²SCAN perturbation theory to third order, for the electrons at low frequency with the ions held", "program": "The DFT code, with our own scripts for the figures over directions", "known_error": "In our tests on CdTe, ZnGeP₂, GaAs and ZnO, whose gaps in r²SCAN are under 1.5 eV, the largest entries were 1.2, 1.2, 1.35 and 3.2 times those measured with infrared light (ZnO's by Zu et al., arXiv:2304.14532), and a smaller entry was far rougher."}, "notes": ["The response has local fields but no excitons, and keeps r²SCAN's own gap, which is about 1.4 eV on its k-mesh, though a mesh can miss the band edges.", "d is half of χ⁽²⁾, in Voigt's notation with x, y and z along a, b and c. Symmetry, and Kleinman's at low frequency, gives the entries that aren't listed, and all change sign in the inverted crystal.", "A powder's d is Kurtz and Perry's root mean square over orientations, which ignores phase matching. The largest d is a size, without its sign.", "A direction in square brackets is a lattice vector's.", "The remaining notes are on the crystal's structure and ground state.", "The gap in r²SCAN is typically 20 to 30% too narrow, by our tests."], "structure": {"cell": {"a": 5.679, "c": 11.481}, "sites": [["Ga", "8d", 0.2233, 0.25, 0.125], ["Si", "4a", 0, 0, 0], ["Se", "4b", 0, 0, 0.5]], "relaxed_in": "r²SCAN", "starting_structure": "a calculated one from the Alexandria database"}, "values": {"powder_d_pm_per_V": 87.2, "largest_d_with_pump_and_harmonic_polarised_alike_pm_per_V": 119, "light_polarised_for_that_d": "along [221]", "d_pm_per_V": {"d14": -103}, "refractive_indices_for_light_polarised": {"across c": 3.301, "along c": 3.367}, "miller_ratio_pm_per_V": 0.086}, "ground_state": {"method": "r²SCAN", "program": "dft", "energy_above_hull_meV_per_atom": 37, "magnetic_order": "none"}, "notes_on_the_results": {"notes": ["Miller's ratio is the powder's d over the cube of the mean linear susceptibility. The run bounds its own numerical error at 0.01 pm/V in an entry of d."]}, "run_times": {"this_property": ["r²SCAN DFPT Raman tensors and χ⁽²⁾ with their ground state (8 atoms, 4×4×4 k-mesh, 11×11×11 k-mesh for the density and further k-points of its own for the field's response): 4.7 min on 16 vCPUs (AMD EPYC)."]}}